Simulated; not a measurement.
{"property": "capture of carriers at a defect's level", "host": "bixbyite In₂O₃", "formula": "In2O3", "space_group": "Ia-3", "defect": "F on a site of O next to N on a site of O", "symbol": "F_O–N_O", "level": "(+1/0)", "method": "Every value is calculated by DFT, and not measured, in our plane-wave PAW DFT code. Each is under its method's name: the screened hybrid HSE06; DD-r²SCAN, which is r²SCAN with a share of 1/ε∞ = 0.232 of unscreened exact exchange; the middle-range hybrid HISS; or plain r²SCAN, whose gap is too narrow. The cell has 160 sites, on r²SCAN's lattice, with one mean-value k-point and smooth cutoffs centred on 510 eV (HSE06 and HISS) and 570 eV (DD-r²SCAN and r²SCAN). Each charge's start came from a search of many sites, shapes and spins in r²SCAN and HSE06, on an earlier build. HSE06 relaxed those starts. To find two states that a downhill path joins, one charge's structure is then given the other charge and relaxed. Each method relaxed both states at those spins, and followed each along the line through the minima, with closed shells kept unpolarised. Lower electronic states were searched for at both minima's structures, and not at the other points. The points take a looser SCF tolerance than the default, which moved a test's energy by under 0.2 meV. Where the carrier leaves its orbital on the defect, the difference of the two curves is extended as a straight line. Levels have Kumagai and Oba's correction (Phys. Rev. B 89, 195205), and count from that method's own band edges. The ions beyond the cell are added, as a second vibration that a point charge displaces, to the relaxation energies, Huang–Rhys factors, light, barriers and cross-sections. Cross-sections follow Alkauskas, Yan and Van de Walle (Phys. Rev. B 90, 075202), on each method's anharmonic curves. All take HSE06's electron–phonon coupling with the bands within 26 meV of the edge, uncorrected for the cell's charge, and a point charge's Sommerfeld factor at HSE06's harmonic mean mass. That analysis is by our own code. There is no spin–orbit coupling, dispersion term, vibrational entropy or narrowing of the gap by vibrations.", "lab_check": {"result": "This kind missed most of the marks that were set before it was compared with measurements. Only its levels passed. The figures are HSE06's, mostly for Si, Ge and GaN, and no gate oxide or silicon nitride was checked.", "levels": "Passed in HSE06 and DD-r²SCAN, and missed in the other two. 55 of 57 were found, and missed by 0.13 eV on average (10% of the gap), and by up to 0.67. DD-r²SCAN's missed by 0.13, HISS's by 0.18 and r²SCAN's by 0.28. Differences within a host missed by 0.14 eV, which is 90% of their mean size, though those over 0.2 eV had the right sign in 93% of pairs. The only three in oxides (Ga₂O₃ and ZnO) were all about 0.4 eV too shallow (34 to 71% of their depth). HSE06's gaps of GaN and AlN are 8% too narrow, and the other hybrids' 5 to 16% too wide. Oxides' gaps may be further off.", "relaxation_energies": "Missed. 20 were too large by 0.17 eV on average (53% of the measured mean), as an offset and not a factor, and the other hybrids' were larger still. In GaN about 0.07 eV of that comes from how the measured ones are defined. Changes within a host were good to 28%, and those over 0.1 eV had the right sign in 96% of pairs. Ten phonon energies were 37% too low, largely as they leave out the ions beyond the cell.", "light": "Missed. All 16 energies were too low, by 0.45 eV on average (17%; DD-r²SCAN's missed by 12% and HISS's by 11%) and by up to 1.3 in ZnO, though changes over 0.2 eV within a host all had the right sign. Ten widths in GaN were within 11% on average, but their order was unreliable.", "cross_sections": "Missed badly. 30 of 44 got a value. The 16 that release under three times their relaxation energy were off by a median factor of 10, and by up to 10⁵. The other 14 were off by a median factor of about 6,000, and by up to 10¹⁰ or more, nearly all too low, as were all 7 at attractive centres.", "barriers": "Missed. The cross-sections' own had a value for only 11, which missed by 0.02 eV on average, or as much as their size. Of the 16 classical barriers on the curves, 8 were under 0.1 eV, and the rest were 0.12 to 2.3 eV. So a high barrier or a small cross-section here doesn't show that the real capture is slow."}, "known_error": "A random sample, of 69 levels of 25 defects, was repeated in HSE06 in a cell about twice as large, at one k-point. In gaps over 2 eV the levels moved by 0.3% of the gap on average, the relaxation energies by 1.5% of their mean and the barriers by 5% of theirs. In narrower gaps those were 1.3%, 7% and 27%, the last mostly in a few cases. Cross-sections typically moved under twofold, but at worst by over 10⁵ (in Ge). By the later, fuller set of those repeats, about one in nine distances between the minima, and one in seven Huang–Rhys factors, moved by 10% or more. Searching 26 crossings in all coordinates changed their barriers by about 20% of their mean, and lowered 5 by over 0.1 eV. In a small cell, VASP's HSE06 repeated 172 sums of the two relaxation energies to 0.3% of their mean in the wider gaps, and to 0.5% in the narrower. In one more it ended in another electronic state, and was 55% higher. A barrier that rests on an extended curve is rough. Searching 61 defects again, with three times the random moves, found a lower state at 7 of their 183 stable charges (4%).", "definitions": "Q is the mass-weighted distance along the straight line from the higher charge's minimum (x = 0) to the lower's (x = 1). A charge's relaxation energy is its energy at the other's structure above its own minimum. Its phonon energy is from the cell's curvature along Q about that minimum, and its Huang–Rhys factor counts the phonons in its relaxation. A barrier on the curves is the least classical energy at which the two states meet, with the carrier at its band's edge. Tunnelling or a crossing off the line can make a real activation energy far lower, and a repulsive centre's field adds to it. Marcus's is (released − λ)²/4λ, for the mean relaxation energy λ, where the two are within twofold. A capture is inverted if it releases more than the final charge's relaxation energy. Light's energies are vertical ones, between the level and that band's edge. They're given where they lie in the gap and both charges keep the carrier on the defect, and don't show that it glows. A width is at half height, for a Gaussian. It takes one vibration along the line for all those in the cell, and so is narrower than they would give wherever soft and stiff ones both take part. A cross-section is for direct capture by many phonons alone, into one final structure, and is the coefficient over √(3kT/m), with the density-of-states mass. It leaves out capture through excited or hydrogen-like states, other vibrations, Auger capture and light, so a real one can be far larger. The carrier is taken to be in its band, though many oxides trap holes by themselves. A host's atom between the sites, with an empty site beside it, has sometimes just swung aside by about 1 Å, with its bonds whole. A small v is a vacancy.", "notes_with_values_in_HSE06_unless_they_name_another_method": ["In this host HSE06 traps a hole with no defect, about 0.12 eV from its band's edge. So a defect binds one only by as much as its level is deeper than that.", "Some of these results are doubtful; see the notes after them."], "band_gap_eV": {"HSE06": 2.6, "DD-r²SCAN": 3.52, "HISS": 3.55, "r²SCAN": 1.67}, "level_above_valence_band_eV": {"HSE06": 1.21, "DD-r²SCAN": 1.8, "HISS": 1.8, "r²SCAN": 0.61}, "distance_between_the_minima_u½Å": {"HSE06": 2.54, "DD-r²SCAN": 2.73, "HISS": 3.14, "r²SCAN": 2.36}, "longest_move_of_an_atom_Å": {"HSE06": 0.15, "DD-r²SCAN": 0.16, "HISS": 0.22, "r²SCAN": 0.16}, "part_of_each_relaxation_energy_from_ions_beyond_the_cell_eV": 0.22, "states": [{"charge": 1, "net_spin_μB": 1, "structure_in_HSE06": "One N lies on a 4-fold site of O, with 4 In at 2.16 to 2.38 Å, 1 O at 2.71 Å and 1 F at 2.80 Å. One F lies on a 4-fold site of O, with 4 In at 2.25 to 2.50 Å, 4 O at 2.72 to 2.87 Å and 1 N at 2.80 Å. Those two atoms are 2.80 Å apart.", "relaxation_energy_eV": {"HSE06": 0.84, "DD-r²SCAN": 0.95, "HISS": 1.07, "r²SCAN": 0.62}, "phonon_energy_meV": {"HSE06": 29, "DD-r²SCAN": 28, "HISS": 26, "r²SCAN": 27}, "Huang_Rhys_factor": {"HSE06": 24.0, "DD-r²SCAN": 29.0, "HISS": 35.0, "r²SCAN": 18.0}}, {"charge": 0, "net_spin_μB": 0, "structure_in_HSE06": "One N lies on a 4-fold site of O, with 4 In at 2.12 to 2.17 Å. One F lies on a 4-fold site of O, with 4 In at 2.24 to 2.54 Å, 4 O at 2.68 to 2.87 Å and 1 N at 2.88 Å. Those two atoms are 2.88 Å apart.", "relaxation_energy_eV": {"HSE06": 1.0, "DD-r²SCAN": 1.12, "HISS": 1.3, "r²SCAN": 0.82}, "phonon_energy_meV": {"HSE06": 33, "DD-r²SCAN": 34, "HISS": 35, "r²SCAN": 31}, "Huang_Rhys_factor": {"HSE06": 27.0, "DD-r²SCAN": 29.0, "HISS": 34.0, "r²SCAN": 23.0}}], "electron_capture": {"reaction": "F_O–N_O(+1) + e⁻ → F_O–N_O(0)", "centre": "attractive", "energy_released_eV": {"HSE06": 1.39, "DD-r²SCAN": 1.72, "HISS": 1.75, "r²SCAN": 1.06}, "barrier_on_the_curves_eV": {"HSE06": 0.04, "DD-r²SCAN": 0.08, "HISS": 0.04, "r²SCAN": 0.02}, "Marcus's_barrier_eV": {"HSE06": 0.06, "DD-r²SCAN": 0.11, "HISS": 0.07, "r²SCAN": 0.04}, "emitted_light_eV": {"HSE06": 0.39, "DD-r²SCAN": 0.59, "HISS": 0.45, "r²SCAN": 0.24}, "absorbed_light_that_frees_the_carrier_eV": {"HSE06": 2.23, "DD-r²SCAN": 2.67, "HISS": 2.82}, "doubts_on_the_cross_section": "In HISS the curves cross close to the minimum at which the coupling was taken, where a coupling that is linear in the move vanishes, so the cross-section may be off tenfold or more, mostly by being too small. An attractive centre often captures much faster through its hydrogen-like states.", "direct_multiphonon_cross_section_at_300_K_cm²": {"HSE06": 1.5e-16, "DD-r²SCAN": 8.5e-17, "HISS": 1.7e-16}, "its_range_among_the_hybrids_in_decades": 0.3, "in_HSE06": {"coupling_eV_per_u½Å": 0.014, "coupling_taken_at": "F_O–N_O(+1)", "Sommerfeld_factor_at_300_K": 7.3, "coefficient_at_300_K_cm³_per_s": 3.8e-09, "cross_section_cm²": {"150 K": 1.8e-16, "450 K": 1.3e-16}, "its_activation_energy_near_300_K_eV": -0.01}}, "hole_capture": {"reaction": "F_O–N_O(0) + h⁺ → F_O–N_O(+1)", "centre": "neutral", "energy_released_eV": {"HSE06": 1.21, "DD-r²SCAN": 1.8, "HISS": 1.8, "r²SCAN": 0.61}, "barrier_rests_on_an_extended_curve_in": "HSE06, DD-r²SCAN and HISS", "barrier_on_the_curves_eV": {"HSE06": 0.04, "r²SCAN": 0.0}, "Marcus's_barrier_eV": {"HSE06": 0.02, "DD-r²SCAN": 0.14, "HISS": 0.08, "r²SCAN": 0.0}, "emitted_light_eV": {"HSE06": 0.37, "DD-r²SCAN": 0.85, "HISS": 0.72}, "its_width_at_0_K_eV": {"DD-r²SCAN": 0.42, "HISS": 0.43}, "absorbed_light_that_frees_the_carrier_eV": {"HSE06": 2.22, "DD-r²SCAN": 2.93, "HISS": 3.1, "r²SCAN": 1.43}, "direct_multiphonon_cross_section_at_300_K_cm²": {"HSE06": 8.9e-16, "DD-r²SCAN": 5e-18, "HISS": 4.1e-17, "r²SCAN": 2.7e-15}, "its_range_among_the_hybrids_in_decades": 2.3, "in_HSE06": {"coupling_eV_per_u½Å": 0.0072, "coupling_taken_at": "F_O–N_O(+1)", "Sommerfeld_factor_at_300_K": 1.0, "coefficient_at_300_K_cm³_per_s": 4.7e-09, "cross_section_cm²": {"150 K": 9.7e-16, "450 K": 8.7e-16}, "its_activation_energy_near_300_K_eV": 0.0}}, "agreement_between_methods": {"the_level_lies": {"in the gap's lower half": "HSE06 and r²SCAN", "in the gap's upper half": "DD-r²SCAN and HISS"}, "the_lower_barrier_on_the_curves_is": {"neither, within 0.05 eV or both too high": "HSE06 and r²SCAN", "the electron's": "DD-r²SCAN and HISS"}, "the_electron's_capture_is": {"inverted": "HSE06, DD-r²SCAN, HISS and r²SCAN"}, "the_hole's_capture_is": {"inverted": "HSE06, DD-r²SCAN and HISS", "not inverted": "r²SCAN"}, "range_of_λ_among_the_hybrids_as_percent_of_its_mean": 25}, "atoms_in_HSE06": {"orbital_that_takes_the_carrier": "By Löwdin's projections at x = 0.5 and one k-point, which can make like atoms differ, it has 56% on N1 (mostly p), 11% on O1 (mostly p) and 7% on O4 (mostly p), and 2% on the half of the atoms that is furthest from the defect.", "bonds_and_near_distances_that_change_most_Å_from_+1_to_0": ["In6–N1 2.376 → 2.170", "In3–N1 2.224 → 2.127", "O1–In7 2.206 → 2.136", "In3–O5 2.170 → 2.237", "In6–O6 2.152 → 2.217", "In6–O4 2.172 → 2.235"], "columns": "atom | place at x = 0, in Å from the defect's middle | move to x = 1, in Å | moments at x = 0 and 1, in μB | Bader charges likewise", "nearest_atoms": ["N1 | 0.31 0.07 -1.36 | -0.10 0.03 -0.04 | 0.66 0.00 | -1.20 -1.54", "F1 | -0.31 -0.07 1.36 | -0.01 -0.01 0.06 | 0.01 0.00 | -0.82 -0.83", "In1 | 1.10 1.51 0.04 | -0.05 -0.03 -0.08 | 0.01 0.00 | 1.92 1.89", "In2 | 1.39 -1.41 -2.51 | -0.06 0.03 0.06 | 0.02 0.00 | 1.93 1.90", "In3 | -1.29 -1.11 -0.37 | 0.07 -0.01 -0.03 | 0.03 0.00 | 1.95 1.90", "In4 | -1.20 1.55 2.69 | 0.01 0.00 -0.01 | 0.00 0.00 | 1.99 1.99", "In5 | 1.46 -0.78 2.71 | -0.01 0.01 -0.01 | 0.00 0.00 | 1.98 1.99", "In6 | -1.24 1.48 -2.49 | 0.10 -0.06 0.02 | 0.04 0.00 | 1.94 1.91", "O1 | 0.14 -2.61 -1.06 | 0.01 -0.15 -0.03 | 0.11 0.00 | -1.27 -1.32", "O2 | 0.18 0.50 3.98 | 0.00 0.01 0.02 | 0.00 0.00 | -1.31 -1.31", "O3 | -2.15 -2.17 1.23 | 0.02 0.00 -0.02 | 0.00 0.00 | -1.31 -1.31", "O4 | -0.21 2.86 -1.16 | 0.02 0.12 -0.01 | 0.06 0.00 | -1.29 -1.32", "O5 | -2.56 0.50 -1.07 | -0.04 -0.01 0.00 | 0.01 0.00 | -1.30 -1.32", "In7 | -1.19 -3.61 -2.50 | 0.01 -0.03 0.00 | 0.00 0.00 | 1.98 1.98", "O6 | -2.62 2.81 -3.46 | 0.04 -0.01 0.02 | 0.00 0.00 | -1.31 -1.31"]}, "curves_in_HSE06": {"columns": "x | Q in u½Å | the cell's energy in eV above its own minimum, of F_O–N_O(+1) | of F_O–N_O(0). Brackets mark a point that the curve leaves out, as one charge's electrons are changing their state there or before it, and a dash one that wasn't obtained.", "points": ["-2.05 | -5.20 | 2.586 | (5.000)", "-1.49 | -3.78 | 1.392 | (3.808)", "-0.97 | -2.45 | 0.596 | (2.659)", "-0.46 | -1.18 | 0.140 | 1.595", "0.00 | 0.00 | 0.000 | 0.781", "0.25 | 0.64 | 0.040 | 0.449", "0.50 | 1.27 | 0.161 | 0.204", "0.75 | 1.91 | 0.359 | 0.052", "1.00 | 2.54 | (0.616) | 0.000", "1.41 | 3.59 | (1.105) | 0.150", "1.82 | 4.62 | (1.796) | 0.614", "2.22 | 5.64 | – | 1.416", "2.63 | 6.68 | – | 2.621"]}, "host_crystal": {"primitive_cell_Å": ["5.0785 5.0785 5.0785", "5.0785 -5.0785 -5.0785", "-5.0785 5.0785 -5.0785"], "supercell_matrix": [[-1, 1, 0], [-1, -1, -2], [-1, -2, -1]], "nearest_image_Å": 14.4, "means_over_directions_in_r²SCAN": {"optical_permittivity": 4.31, "static_permittivity": 10.5, "mean_longitudinal_optical_phonon_meV": 70}, "masses_of_one_band_and_valley_in_HSE06": {"electron": {"density_of_states": 0.22, "harmonic_mean": 0.22}, "hole": {"density_of_states": 5.0, "harmonic_mean": 4.4}}}, "notes_on_the_results": {"notes_with_values_in_HSE06_unless_they_name_another_method": ["This F_O–N_O(+1) lies 0.14 eV above the lowest that was found at that charge, and so is metastable. The level between the two charges' lowest states is at 1.36 eV from the valence band's edge.", "In HSE06 the carrier changes its orbital on the defect between the minima. The curves keep to one orbital, so barriers beyond that change are less sure."]}, "run_times": ["HSE06 relaxation and search for lower electronic states in our DFT code, 4 runs (160 atoms): 23 to 50 s each on one H100.", "HSE06 in our DFT code: both charges' relaxations, the points of both curves, and the searches for lower electronic states (160 atoms): 247 s on one H100.", "HSE06 relaxation of the perfect supercell, and band edges in the primitive cell, in our DFT code (160 atoms): 18 s on one H200.", "HSE06 electron–phonon couplings with the band edges in our DFT code (160 atoms): 256 s on one H100.", "DD-r²SCAN in our DFT code: both charges' relaxations, the points of both curves, and the searches for lower electronic states (160 atoms): 383 s on one H100.", "DD-r²SCAN relaxation of the perfect supercell, and band edges in the primitive cell, in our DFT code (160 atoms): 16 s on one H100.", "HISS in our DFT code: both charges' relaxations, the points of both curves, and the searches for lower electronic states (160 atoms): 327 s on one H100.", "HISS relaxation of the perfect supercell, and band edges in the primitive cell, in our DFT code (160 atoms): 38 s on one H200.", "r²SCAN in our DFT code: both charges' relaxations, the points of both curves, and the searches for lower electronic states (160 atoms): 1,199 s on 32 vCPUs (Intel Xeon 6975P-C).", "r²SCAN relaxation of the perfect supercell, and band edges in the primitive cell, in our DFT code (160 atoms): 84 s on 32 vCPUs (Intel Xeon)."]}